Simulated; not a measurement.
{"reaction": "[CdF₂(H₂O)₄] + F⁻ ⇌ [CdF₃(H₂O)₃]⁻ + H₂O", "what": "Binding of F⁻, to give Cd(II) with 3 × fluoride, at a net charge of −1", "ligand": {"name": "fluoride", "as_a_neutral_molecule": "HF", "SMILES_without_its_movable_protons,_and_with_its_donors_numbered": "[F-:1]"}, "about": "An equilibrium in water at 25 °C and infinite dilution, of the sort that decides what wet etches, cleans and polishes dissolve and keep in solution. A complex here has one central atom, and is given in its lowest form found, with whatever number of bound waters that has. Ions and ligands are crossed to fill series, so many of these species would really precipitate, polymerise or react further, or form too slowly to be seen, and none of that is considered.", "series": ["Binding of F⁻, to give M(II) with 3 × fluoride, at a net charge of −1", "Binding of L, with a charge of −1, to give Cd(II) with 3 × L, at a net charge of −1", "Binding of F⁻, to give Cd(II) with n × fluoride, at a net charge of +2 − n"], "method": {"solvent": "There are two models of the water, both inside a continuum. The fuller one gives each solute 12 explicit outer waters, beyond any that are bound to its centre. The other has no outer waters. The continuum has no hydrogen bonds, and hydrates small or highly charged ions too weakly, so without outer waters a reaction that neutralises charge is often too favourable by many powers of ten.", "structures": "The learned potential OrbMol-v2, with a cheap continuum and corrections from DFT, searched the number of bound waters, the donors, the protons' places, the shape and the conformation. The lowest forms were then relaxed in B3LYP-D4 by PySCF, in C-PCM water with SMD's radii, with def2-SVP on H to F, def2-TZVP on heavier atoms (less the main groups' f functions), and diffuse functions on N, chalcogens and halogens. They were ranked by their free energy in ωB97M-V, the main method, less 8 kJ/mol for each bound water, which is our estimate of its gain from outer waters. The lowest was given outer waters, as were any close second and any likely form with one or two more bound waters, which may last only among outer ones. The lowest of those was then taken, by that method and the potential's vibrations, or by DFT's own where those were in doubt. It's used in every method. The model with no outer waters uses the form from which that cluster was begun, which needn't be its own lowest. Except under its clusters, a species is described below as it is with no outer waters.", "outer_waters": "The learned potential searched about 250 arrangements of the outer waters on that form, and B3LYP-D4 relaxed the whole of the likeliest cluster in which the solute keeps its protons and ligands. Its vibrations are from one-sided differences of DFT's forces, less the potential's estimate of their anharmonic error. A solute X has the chemical potential of X(H₂O)₁₂, less that of (H₂O)₁₂ at a twelfth of the liquid's concentration. One minimum so stands for the liquid's many arrangements. Bound waters may come off as it relaxes, which leaves more than 12 outer ones, and those further ones are subtracted at water's own chemical potential. The solute's conformation isn't searched again among the waters, so it may keep an inner hydrogen bond that they would really open. A free ligand, or an ion with only water's ligands, usually has the mean of two or three independent searches. Any CCSD(T) value with outer waters is ωB97M-V's, plus what CCSD(T) changes in the reaction without them, in which each proton is for this counted as H₃O⁺ less H₂O. There is none if a species has another form among the waters.", "free_energies": "All methods share the terms for nuclear motion: a rigid rotor with B3LYP-D4's unscaled harmonic vibrations, from differences of its forces, with Grimme's free-rotor entropy for modes under about 100 cm⁻¹. Small imaginary wavenumbers, which waters' nearly free turns often give, count as real. The terms include the spin's multiplicity and the symmetry number, which for a complex and its clusters is that of its donors on the nearest ideal polyhedron, halved if it's chiral and its ligand isn't. A linear complex has the whole molecule's, if that is larger. Other forms, conformers and orbital degeneracy aren't counted. Solutes are at 1 mol/L, and water is the pure liquid.", "energies": "Final energies are single points by PySCF, in the def2-TZVPD basis with density fitting, in SMD's continuum of water at 25 °C, with SMD18's radii for Br and I and at least 2 Å for each metal. Elements past Kr have def2's scalar-relativistic core potentials, and there is no other relativity, no spin–orbit coupling and no counterpoise correction. The second continuum is C-PCM, with 1.2 times the van der Waals radii (1.32 Å for H, and at least 2.4 Å for metals) and no surface tensions. The values in a vacuum are on the same structures. There most ions with two or more negative charges don't bind their last electrons, which only the basis holds in. CCSD(T) is a composite estimate of its basis limit in a vacuum, with ωB97M-V's solvation energy added: Hartree–Fock in quadruple zeta, MP2's correlation extrapolated from triple and quadruple zeta (both by PySCF), and Psi4's DLPNO-CCSD(T) less its local MP2 in triple zeta, with its normal cut-offs, but for a tight one on pairs and looser ones on triples. The bases are jun-cc-pV(n+d)Z for H, B to F and Al to Cl, cc-pwCVnZ for the d block, and aug-cc-pwCVnZ less its highest diffuse shell for the heavier p block, with core potentials from Cu on. The d block's outer cores and the heavier p block's d shells are correlated, and other cores are frozen. On 14 small reactions of ours, the local approximation was 0.014 eV (0.6% of their mean size) from canonical CCSD(T) on average, and at most 0.04 eV (3%), and bound every complex a little too weakly.", "water": "With outer waters, a water molecule's chemical potential is the step from (H₂O)₁₂ to (H₂O)₁₃, by the means of about 16 searches of each. Without them, it's that of one molecule in the continuum, at 55.34 mol/L.", "properties": "Charges, spins and Wiberg's bond orders are of ωB97M-V's orbitals in SMD, in intrinsic atomic orbitals that are built on the free atoms' Hartree–Fock orbitals. The frontier levels are that calculation's too, where the lowest empty one is often a diffuse state, and the dipole is about the centre of mass.", "tests": "Of 464 species that were searched again with twice the starts, 13 came out over 14 kJ/mol lower with outer waters, which is 2.5 powers of ten in a constant, and 13 as much higher. The largest fall was 25 kJ/mol. Of 925 searches of outer waters on ions that had several, 1 ended over 25 kJ/mol above their middle one, or the lower of two. Such a stray is left out, but wouldn't be noticed in a complex with a ligand, which nearly always has only one. In 189 reactions with no outer waters, ωB97M-V/def2-QZVPPD was 2.9 kJ/mol from the main method on average (4.2% of their free energies' mean size). In 189 reactions with no outer waters, ωB97M-V by Psi4 was 0.9 kJ/mol from the main method on average (1.3% of their free energies' mean size).", "runs": "The runs below include those on rival forms, whose warnings needn't apply to the forms that are used."}, "results": [{"model": "with 12 outer waters", "equation": "[CdF₂(H₂O)₄] + F⁻ ⇌ [CdF₃(H₂O)₃]⁻ + H₂O", "known_error": "Against 553 binding constants that were measured, or follow from measured constants, ωB97M-V's values with 12 outer waters were 2.5 powers of ten off on average (50% of their mean size), with a mean error of +1.8. The other methods' average misses were: PBE0-D3(BJ) 3.3, r²SCAN-D4 2.9, CCSD(T) 2.5 (on 131). Between like-charged cases that differ only in the ion or the ligand, the 2741 changes were off by 67% of their measured mean size, and 92% of the 1754 of a power of ten or more had the right sign. Within one oxidation state, the 2708 changes were off by 67% of their measured mean size, and 92% of the 1736 of a power of ten or more had the right sign. The check of ωB97M-V, whose marks were 2 powers of ten, 50% and 85%, was missed. For the 270 with a ligand that we class, like this one, as binding by one donor, the mean error was +0.3, with a standard deviation of 1.9. For the 16 with this case's charges, the mean error was −0.1, with a standard deviation of 2.0. For the 25 with this ion, the mean error was +1.1, with a standard deviation of 2.6. For the 44 with this ligand, the mean error was +0.1, with a standard deviation of 1.5.", "scatter": "Independent searches of one solute's outer waters scatter by about 6 kJ/mol, which here is a standard deviation of about 1.5 in the value.", "log₁₀ K of binding": {"ωB97M-V": 2.1, "PBE0-D3(BJ)": 1.9, "r²SCAN-D4": 2.5}, "agreement": "The 3 methods agree in sign, and span 0.6, or 29% of ωB97M-V's value. They share the structures and the model of the water, whose errors aren't in that spread."}, {"model": "with no outer waters", "equation": "[CdF₂(H₂O)₄] + F⁻ ⇌ [CdF₃(H₂O)₂]⁻ + 2 H₂O", "known_error": "Against 553 binding constants that were measured, or follow from measured constants, ωB97M-V's values with no outer waters were 9.3 powers of ten off on average (185% of their mean size), with a mean error of +9.3. The other methods' average misses were: PBE0-D3(BJ) 10.0, r²SCAN-D4 10.1, LC-ωPBE-D3(BJ) 10.4, CCSD(T) 9.1 (on 188). Between like-charged cases that differ only in the ion or the ligand, the 2741 changes were off by 121% of their measured mean size, and 93% of the 1754 of a power of ten or more had the right sign. Within one oxidation state, the 2708 changes were off by 120% of their measured mean size, and 93% of the 1736 of a power of ten or more had the right sign. The check of ωB97M-V, whose marks were 2 powers of ten, 50% and 85%, was missed. For the 270 with a ligand that we class, like this one, as binding by one donor, the mean error was +6.9, with a standard deviation of 5.1. For the 16 with this case's charges, the mean error was +8.7, with a standard deviation of 4.2. For the 25 with this ion, the mean error was +6.9, with a standard deviation of 4.5. For the 44 with this ligand, the mean error was +14.4, with a standard deviation of 3.7.", "log₁₀ K of binding": {"ωB97M-V": 9.8, "PBE0-D3(BJ)": 10.3, "r²SCAN-D4": 10.2, "LC-ωPBE-D3(BJ)": 10.1, "CCSD(T)": 11.4}, "agreement": "The 5 methods agree in sign, and span 1.6, or 16% of ωB97M-V's value. They share the structures and the model of the water, whose errors aren't in that spread.", "in_another_continuum": {"ωB97M-V in C-PCM": 9.9}}], "free_energy's_parts_kJ_per_mol": {"ωB97M-V energy in a vacuum": -220.9, "ωB97M-V SMD solvation": 193.6, "B3LYP-D4 nuclear motion, with spin and symmetry": -28.6, "total with no outer waters": -55.9, "ωB97M-V change to the model with outer waters": 43.7, "total with 12 outer waters": -12.2}, "species": [{"species": "[CdF₂(H₂O)₄]", "spin": "singlet", "coordination_number": 6, "shape": "distorted octahedral", "opposite_each_other": ["F and H₂O", "H₂O and H₂O"], "bonds_to_the_centre": [{"donor": "F", "B3LYP-D4_lengths_Å": [2.138, 2.197], "ωB97M-V_bond_orders": [0.17, 0.14]}, {"donor": "H₂O", "B3LYP-D4_lengths_Å": [2.369, 2.39, 2.392, 2.55], "ωB97M-V_bond_orders": [0.09, 0.09, 0.09, 0.06]}], "ωB97M-V_charges_e": {"Cd": 1.6, "F, on average": -0.87, "H₂O, on average": 0.03}, "most_positive_proton": {"on": "O", "ωB97M-V_charge_e": 0.43, "B3LYP-D4_bond_length_Å": 0.971}, "ωB97M-V_levels_eV": {"highest filled": -11.049, "lowest empty": 0.428}, "ωB97M-V_dipole_D": 14.34, "ωB97M-V_SMD_solvation_energy_kJ_per_mol": -217.3, "CCSD_T1_diagnostic": 0.0128, "B3LYP-D4_zero_point_energy_kJ_per_mol": 257.3, "symmetry_number": 2, "searched": {"relaxations by the learned potential": 264, "constitutions ranked by DFT": 18, "forms that DFT began to relax": 11}, "other_forms": [{"form": "[CdF₂(H₂O)₃]", "spin": "singlet", "shape": "trigonal bipyramidal", "donors": {"F": 2, "H₂O": 3}, "free_energy_above_it_with_no_outer_waters_kJ_per_mol": {"ωB97M-V": -3.3, "PBE0-D3(BJ)": -5.3, "r²SCAN-D4": 1.8, "LC-ωPBE-D3(BJ)": -7.9}}, {"form": "[CdF₂(H₂O)₂]", "spin": "singlet", "shape": "tetrahedral", "donors": {"F": 2, "H₂O": 2}, "free_energy_above_it_with_no_outer_waters_kJ_per_mol": {"ωB97M-V": 0.8, "PBE0-D3(BJ)": -4.5, "r²SCAN-D4": 9.4, "LC-ωPBE-D3(BJ)": -8.3}}], "forms_compared_with_outer_waters": {"about": "Each is from its own search, and as DFT left it. Their free energies are by ωB97M-V and the learned potential's vibrations, and are unsure by about 10 kJ/mol. ", "forms": [{"form": "[CdF₂(H₂O)₄]", "spin": "singlet", "shape": "octahedral", "donors": {"F": 2, "H₂O": 4}, "free_energy_kJ_per_mol": 0}, {"form": "[CdF₂(H₂O)₃]", "spin": "singlet", "shape": "trigonal bipyramidal", "donors": {"F": 2, "H₂O": 3}, "free_energy_kJ_per_mol": 22}]}, "its_clusters_with_outer_waters": [{"hydrogen_bonds_given_to_the_outer_waters": 8, "hydrogen_bonds_taken_from_them": 7, "ωB97M-V_charge_on_them_e": 0.0, "B3LYP-D4_bonds_to_the_centre_Å": {"F": [2.229, 2.235], "H₂O": [2.337, 2.367, 2.383, 2.389]}, "ωB97M-V_chemical_potential_less_that_with_no_outer_waters_kJ_per_mol": -50.9}]}, {"species": "F⁻", "spin": "singlet", "ωB97M-V_most_negative_donor's_charge_e": -1.0, "ωB97M-V_levels_eV": {"highest filled": -10.196, "lowest empty": 3.901}, "ωB97M-V_dipole_D": 0.0, "ωB97M-V_SMD_solvation_energy_kJ_per_mol": -358.7, "CCSD_T1_diagnostic": 0.0207, "B3LYP-D4_zero_point_energy_kJ_per_mol": 0.0, "symmetry_number": 1, "its_clusters_with_outer_waters": [{"hydrogen_bonds_given_to_the_outer_waters": 0, "hydrogen_bonds_taken_from_them": 5, "ωB97M-V_charge_on_them_e": -0.36, "ωB97M-V_chemical_potential_less_that_with_no_outer_waters_kJ_per_mol": -73.5}, {"hydrogen_bonds_given_to_the_outer_waters": 0, "hydrogen_bonds_taken_from_them": 4, "ωB97M-V_charge_on_them_e": -0.35, "ωB97M-V_chemical_potential_less_that_with_no_outer_waters_kJ_per_mol": -68.4}, {"hydrogen_bonds_given_to_the_outer_waters": 0, "hydrogen_bonds_taken_from_them": 4, "ωB97M-V_charge_on_them_e": -0.33, "ωB97M-V_chemical_potential_less_that_with_no_outer_waters_kJ_per_mol": -70.5}]}, {"species": "[CdF₃(H₂O)₂]⁻", "spin": "singlet", "coordination_number": 5, "shape": "distorted trigonal bipyramidal", "opposite_each_other": ["H₂O and H₂O"], "bonds_to_the_centre": [{"donor": "F", "B3LYP-D4_lengths_Å": [2.124, 2.125, 2.188], "ωB97M-V_bond_orders": [0.17, 0.17, 0.13]}, {"donor": "H₂O", "B3LYP-D4_lengths_Å": [2.393, 2.587], "ωB97M-V_bond_orders": [0.09, 0.06]}], "ωB97M-V_charges_e": {"Cd": 1.61, "F, on average": -0.88, "H₂O, on average": 0.01}, "most_positive_proton": {"on": "O", "ωB97M-V_charge_e": 0.429, "B3LYP-D4_bond_length_Å": 0.971}, "ωB97M-V_levels_eV": {"highest filled": -11.179, "lowest empty": 0.547}, "ωB97M-V_dipole_D": 5.56, "ωB97M-V_SMD_solvation_energy_kJ_per_mol": -320.8, "CCSD_T1_diagnostic": 0.0139, "B3LYP-D4_zero_point_energy_kJ_per_mol": 133.5, "symmetry_number": 6, "searched": {"relaxations by the learned potential": 352, "constitutions ranked by DFT": 15, "forms that DFT began to relax": 16}, "other_forms": [{"form": "[CdF₃(H₂O)₄]⁻", "spin": "singlet", "shape": "pentagonal bipyramidal", "donors": {"F": 3, "H₂O": 4}, "free_energy_above_it_with_no_outer_waters_kJ_per_mol": {"ωB97M-V": 13.5, "PBE0-D3(BJ)": 16.1, "r²SCAN-D4": -0.1, "LC-ωPBE-D3(BJ)": 24.1}}, {"form": "[CdF₃(H₂O)]⁻", "spin": "singlet", "shape": "tetrahedral", "donors": {"F": 3, "H₂O": 1}, "free_energy_above_it_with_no_outer_waters_kJ_per_mol": {"ωB97M-V": -1.7, "PBE0-D3(BJ)": -3.4, "r²SCAN-D4": 4.3, "LC-ωPBE-D3(BJ)": -6.7}}], "B3LYP-D4_harmonic_wavenumbers_cm⁻¹": "16i 45 46 59 67 71 78 103 187 237 331 352 363 386 389 395 469 748 1572 1574 3446 3752 3810 3827", "B3LYP-D4_atoms_Å": "Cd 0.000 0.000 0.000; F -0.688 0.617 1.913; F -0.429 -2.048 -0.639; F 0.628 1.352 -1.514; O -2.386 -0.332 -0.944; O 2.202 -0.492 0.797; H -2.434 0.023 -1.846; H -1.926 -1.201 -1.033; H 2.618 -1.197 0.273; H 2.170 -0.842 1.702", "forms_compared_with_outer_waters": {"about": "Each is from its own search, and as DFT left it. Their free energies are by ωB97M-V and the learned potential's vibrations, and are unsure by about 10 kJ/mol. ", "forms": [{"form": "[CdF₃(H₂O)₃]⁻", "spin": "singlet", "shape": "octahedral", "donors": {"F": 3, "H₂O": 3}, "free_energy_kJ_per_mol": 0}, {"form": "[CdF₃(H₂O)₄]⁻", "spin": "singlet", "shape": "capped trigonal prismatic", "donors": {"F": 3, "H₂O": 4}, "free_energy_kJ_per_mol": 45}]}, "its_clusters_with_outer_waters": [{"its_form_in_this_cluster": {"form": "[CdF₃(H₂O)₃]⁻", "spin": "singlet", "shape": "octahedral", "donors": {"F": 3, "H₂O": 3}}, "hydrogen_bonds_given_to_the_outer_waters": 6, "hydrogen_bonds_taken_from_them": 9, "ωB97M-V_charge_on_them_e": -0.26, "B3LYP-D4_bonds_to_the_centre_Å": {"F": [2.228, 2.267, 2.326], "H₂O": [2.336, 2.353, 2.386]}, "ωB97M-V_chemical_potential_less_that_with_no_outer_waters_kJ_per_mol": -96.0}], "the_first_cluster's_B3LYP-D4_atoms_Å": "Cd 0.000 0.000 0.000; F -0.612 0.176 2.136; F -0.107 -2.264 -0.056; F 0.443 0.065 -2.282; O -2.291 0.149 -0.515; O 2.315 -0.090 0.294; H -2.369 -0.013 -1.483; H -2.517 1.100 -0.369; H 2.662 -0.516 -0.526; H 2.569 -0.673 1.050; O 1.102 2.590 -2.531; H 0.908 1.617 -2.550; H 2.063 2.660 -2.639; O 1.979 2.939 2.023; H 1.913 2.125 2.592; H 2.882 2.929 1.672; O -2.485 2.808 0.129; H -2.746 3.432 -0.565; H -1.497 2.813 0.123; O 2.809 -1.607 2.512; H 3.662 -2.044 2.652; H 2.132 -2.329 2.444; O -1.922 -0.567 -3.147; H -0.980 -0.303 -2.967; H -2.191 -0.107 -3.955; O -1.991 -3.081 -1.804; H -2.067 -2.294 -2.379; H -1.322 -2.810 -1.134; O 0.737 -3.328 2.175; H 0.874 -4.279 2.050; H 0.392 -2.985 1.306; O 2.808 -1.162 -2.195; H 2.555 -2.087 -1.973; H 1.942 -0.722 -2.371; O 1.527 0.716 3.519; H 2.100 -0.045 3.290; H 0.679 0.514 3.038; O 0.216 2.376 0.038; H 0.615 2.618 -0.834; H 0.875 2.626 0.740; O 1.791 -3.607 -1.344; H 2.341 -4.012 -0.657; H 1.076 -3.134 -0.849; O -1.334 -1.944 3.544; H -1.122 -1.127 3.030; H -0.674 -2.583 3.209"}], "run_times": ["a search by a learned potential (OrbMol-v2, with a cheap continuum), with single points by B3LYP-D4 in C-PCM water in PySCF, 3 runs (3 to 15 atoms): 18 to 129 s each on 8 vCPUs (AMD EPYC).", "relaxation of the likeliest forms by B3LYP-D4 in C-PCM water, in PySCF, 3 runs (15 to 18 atoms): 284 to 403 s each on 8 vCPUs (AMD EPYC, Intel Xeon).", "a search by a learned potential (OrbMol-v2, with a cheap continuum), with single points and forces by B3LYP-D4 in C-PCM water in PySCF, 2 runs (16 to 18 atoms): 187 to 220 s each on 8 vCPUs (AMD EPYC, Intel Xeon).", "relaxation of the likeliest forms by B3LYP-D4 in C-PCM water, in PySCF, 2 runs (3 to 10 atoms): 17 to 308 s each on 4 vCPUs (AMD EPYC, Intel Xeon).", "vibrations by B3LYP-D4 in C-PCM water, in PySCF, 5 runs (3 to 12 atoms): 5 to 295 s each on 4 vCPUs (AMD EPYC, Intel Xeon).", "def2-TZVPD single points in PySCF, in four functionals in SMD water, and in ωB97M-V also in C-PCM and a vacuum, 13 runs (1 to 16 atoms): 8 to 379 s each on 4 vCPUs (AMD EPYC, Intel Xeon).", "vibrations by B3LYP-D4 in C-PCM water, in PySCF, 2 runs (15 to 16 atoms): 146 to 256 s each on 16 vCPUs (AMD EPYC, Intel Xeon).", "a search for forms with more bound waters by a learned potential (OrbMol-v2, with a cheap continuum), with single points by B3LYP-D4 in C-PCM water in PySCF (18 atoms): 52 s on 8 vCPUs (Intel Xeon).", "a search of outer waters by a learned potential (OrbMol-v2, with a cheap continuum), 8 runs (37 to 54 atoms): 409 to 1,210 s each on 32 vCPUs (AMD EPYC, Intel Xeon).", "relaxation with outer waters by B3LYP-D4 in C-PCM water, in PySCF, 8 runs (37 to 54 atoms): 219 to 878 s each on 16 vCPUs (AMD EPYC).", "def2-TZVPD single points in PySCF, in three functionals in SMD water, 5 runs (46 to 54 atoms): 688 to 1,493 s each on 16 vCPUs (AMD EPYC, Intel Xeon).", "vibrations with outer waters by B3LYP-D4 in C-PCM water, in PySCF, 7 runs (37 to 51 atoms): 590 to 2,708 s each on 32 vCPUs (AMD EPYC, Intel Xeon).", "single point by B3LYP-D4 in C-PCM water, in PySCF (1 atoms): 10 s on 4 vCPUs (AMD EPYC).", "def2-TZVPD single points in PySCF, in three functionals in SMD water, 3 runs (37 atoms): 510 to 528 s each on 8 vCPUs (AMD EPYC)."]}